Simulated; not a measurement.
{"formula": "Zr2NbIn", "space_group": "P4/mmm", "property": "plasma frequency and Fermi velocity", "method": {"name": "r²SCAN", "program": "The DFT code and BoltzTraP2 26.3.1", "known_error": "In our tests on 28 metals, its plasma frequencies missed the measured ones by 13% in the median and were mostly too high, most of all in the magnets Fe and FeSn, at 1.7 and 2.6 times the measured."}, "notes": ["BoltzTraP2 interpolated the bands from 1448 irreducible k-points. The sums over the Fermi surface are at 300 K, without spin–orbit coupling. The plasma frequency is Drude's, unscreened. All electrons are taken to have one mean free path λ, which isn't calculated. Correlations that make electrons heavier are left out.", "These are the figures of the magnetic order that is given, and can change much with that order.", "The remaining notes are on the crystal's structure and ground state.", "r²SCAN can give a metal moments that are too large, or that the real one lacks, and can choose the wrong order."], "structure": {"cell": {"a": 4.576, "c": 4.029}, "sites": [["Zr", "2e", 0, 0.5, 0.5], ["Nb", "1a", 0, 0, 0], ["In", "1c", 0.5, 0.5, 0]], "relaxed_in": "r²SCAN", "starting_structure": "a calculated one from the Alexandria database"}, "values": {"plasma_frequency_eV": 3.66, "rms_fermi_velocity_1e5_m_per_s": 3.86, "resistivity_times_mean_free_path_1e-16_ohm_m2": 15.0, "lowest_plasma_frequency_eV": 3.39, "highest_plasma_frequency_eV": 4.15, "resistivity_times_mean_free_path_along_best_axis_1e-16_ohm_m2": 11.8, "resistivity_times_mean_free_path_along_worst_axis_1e-16_ohm_m2": 17.4}, "ground_state": {"method": "r²SCAN", "program": "dft", "energy_above_hull_meV_per_atom": 70, "magnetic_order": "antiferromagnetic"}, "notes_on_the_results": {"notes": ["The plasma frequency is 3.39 eV in the ab plane and 4.15 along c, with a root mean square of 3.66. On their own k-mesh, these sums have 0.72 states per eV and atom at the Fermi level.", "The resistivity times λ is 17.4 × 10⁻¹⁶ Ω m² in the ab plane and 11.8 along c, with a harmonic mean of 15.0."]}, "run_times": {"this_property": ["r²SCAN single point with band energies, 8 runs (8 atoms, 1,458 k-points, spin-polarised): from 36 s (bands at 225 k-points) to 81 s (bands at 320 k-points) on 16 vCPUs (Intel Xeon), summing to 7.2 min.", "BoltzTraP2, band interpolation and Boltzmann transport, 4 runs (8 atoms): from 5 s (12 bands, 84 irreducible k-points) to 18 s (14 bands, 1,448 irreducible k-points) on 4 vCPUs (AMD EPYC), summing to 35 s.", "Together these used 2.0 vCPU-hours."]}}